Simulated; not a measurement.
{"material": "Au₃Cu on In₂AsP(001)", "family": "metallic compounds on III–V and II–VI semiconductors", "design": {"semiconductor": "In2AsP", "face": "(001)", "contact": "Au3Cu"}, "name": "Au₃Cu on In₂AsP(001)", "semiconductor": "In2AsP", "semiconductor_face": "(001)", "contact": "Au3Cu", "contact_structure": "relaxed from COD 1510492", "contact_space_group": "Pm-3m", "spin": "none, so any magnetic order is left out", "terminating_element": null, "segregated_element": null, "method": "Periodic cells of alternating semiconductor and contact, each with two interfaces and its own orientation of the contact, which takes the strain. The learned potential PET-MAD chose each cell's endings and arrangement. Our DFT code then relaxed all but the semiconductor's middle in r²SCAN (PAW, 480 eV). A barrier joins r²SCAN's Fermi level to the bulk's HSE06 band edges through the electrostatic potential in that middle, with spin–orbit coupling in the valence edge. It and the interface energy are means of the cell's two interfaces. The interface energy is against the bulk semiconductor and the strained contact, whose strain energy is the learned potential's, at the chemical potentials given, which are in the middle of any range that is left free, and against the pure element for any added atoms. That with no reservoir has each cell at the potentials that favour it least, of those that the two crystals allow with the difference between the two mixed elements held as given. A relaxation has settled once its forces are under 0.12 eV/Å and the next step promises under 0.03 eV, or once they are under 0.35 eV/Å and two steps have gained under 0.03 eV.", "check_against_measurements": {"summary": "This method failed its comparison with measurements on such contacts. Against 47 published barriers of cleanly laid contacts on III–V crystals, nearly all pure metals and two on an antimony-covered face, it was 0.30 eV off (root mean square), and 0.19 eV too low on average. The difference between two contacts on one crystal was 0.22 eV off, which is worse than the 0.17 eV of predicting none, though the difference between two semiconductors under one metal did beat that. These compounds, the ordered alloys and interface energies are unchecked. So these values are this method's, and aren't known to be a real contact's.", "properties": {}}, "notes": ["arsenic's chemical potential is against its layers as r²SCAN relaxed them, which lie much further apart than in grey arsenic", "every interface is clean and at 0 K; the search lets the outer 3 to 4 Å of each crystal mix, which for a reactive metal can take up most or all of the contact, as that may be only 11 Å thick", "the search is short and can miss the lowest arrangement, and the barriers have no image lowering or band bending", "the k-mesh is shifted to leave out the zone's centre, so states at a band's very edge aren't sampled; a negative barrier means that the Fermi level lies in the band, and its size is rough", "VASP supplied the band edges' small steps from the k-mesh to the true extrema, and the spin–orbit shift", "the two mixed elements' chemical potentials differ as the energies of formation of InAs and InP do, or as nearly as the contact allows", "In₂AsP is an ordered crystal, which stands for the alloy with equal parts"], "caution": "Some of these results are doubtful; see the notes after them.", "electron_barrier_eV": 0.07, "hole_barrier_eV": 0.68, "hse06_band_gap_eV": 0.75, "interface_energy_J_per_m2": 0.51, "interface_energy_with_no_reservoir_J_per_m2": 0.69, "values_are": "means over the cells", "cells_without_a_result": 0, "barrier_standard_error_eV": 0.07, "barrier_standard_error_is": "from the 0.14 eV by which such a contact's cells usually scatter", "chemical_potentials_against_the_elements_eV": {"In": -0.37, "As": -0.39, "P": -0.37, "Au": -0.01, "Cu": -0.05}, "cells": [{"contact_face": "(100)", "contact_strains_percent": [5.9, 5.9], "area_angstrom2": 36.1, "formula": "As10Au22Cu6In20P8", "electron_barrier_eV": -0.03, "hole_barrier_eV": 0.78, "interface_energy_J_per_m2": 0.41, "k_mesh": [4, 4, 1], "largest_force_eV_per_angstrom": 0.019, "relaxation_settled": true, "thickest_mixed_layer_angstrom": 0.0, "contact_atoms": 28, "contact_atoms_over_3.6_angstrom_from_the_semiconductors": 20, "structure_from_the_learned_potential": {"lattice_angstrom": [[4.247, 4.248, 0.0], [-4.247, 4.248, 0.0], [-2.112, 2.095, 42.125]], "species": ["Cu", "Cu", "Au", "Au", "Au", "Au", "Au", "Au", "In", "In", "As", "As", "In", "In", "P", "P", "In", "In", "As", "As", "In", "In", "P", "P", "In", "In", "As", "As", "In", "In", "P", "P", "In", "In", "As", "As", "In", "In", "P", "P", "In", "In", "As", "As", "In", "In", "Au", "Au", "Au", "Au", "Au", "Au", "Cu", "Cu", "Au", "Au", "Au", "Au", "Cu", "Au", "Cu", "Au", "Au", "Au", "Au", "Au"], "cartesian_positions_angstrom": [[-2.127, 2.139, -15.902], [2.116, 2.138, -15.895], [4.232, 4.257, -15.88], [-0.016, 4.257, -15.88], [2.11, 4.269, -14.102], [-2.137, 4.26, -14.1], [-0.013, 6.383, -13.936], [-0.008, 2.135, -13.936], [-0.005, 0.012, -12.124], [-0.004, 4.26, -12.124], [-2.126, 4.249, -10.52], [2.121, 4.249, -10.52], [2.123, 2.126, -8.948], [2.123, 6.374, -8.948], [0.0, 6.372, -7.501], [0.0, 2.124, -7.501], [0.0, 0.0, -6.048], [0.0, 4.248, -6.048], [2.124, 4.248, -4.501], [-2.124, 4.248, -4.501], [2.124, 2.124, -2.952], [2.124, 6.372, -2.952], [0.0, 6.372, -1.5], [0.0, 2.124, -1.5], [0.0, 0.0, -0.047], [0.0, 4.248, -0.047], [2.124, 4.248, 1.5], [-2.124, 4.248, 1.5], [2.124, 2.124, 3.048], [2.124, 6.372, 3.048], [0.0, 6.372, 4.501], [0.0, 2.124, 4.501], [0.0, 0.0, 5.954], [0.0, 4.248, 5.954], [2.124, 4.248, 7.501], [-2.124, 4.248, 7.501], [2.119, 2.124, 9.047], [2.119, 6.372, 9.047], [-0.004, 6.366, 10.504], [-0.004, 2.118, 10.504], [-0.004, 4.242, 11.948], [-0.004, 8.49, 11.949], [2.12, 4.231, 13.52], [-2.127, 4.231, 13.52], [-2.131, 6.355, 15.124], [2.116, 6.354, 15.124], [-0.007, 6.35, 16.937], [-0.007, 2.102, 16.937], [-2.13, 4.228, 17.098], [2.117, 4.229, 17.099], [2.117, 6.353, 18.876], [-2.13, 6.352, 18.876], [-0.008, 4.235, 18.899], [-0.007, 8.481, 18.899], [-0.004, 6.356, 20.721], [2.12, 4.23, 20.72], [-0.004, 2.108, 20.721], [-2.128, 4.23, 20.721], [-0.003, 4.232, 22.561], [2.12, 6.353, 22.562], [-0.003, 8.48, 22.562], [-2.127, 6.354, 22.562], [-0.003, 6.355, 24.403], [2.122, 4.23, 24.403], [-0.003, 2.108, 24.402], [-2.124, 4.229, 24.402]]}, "structure_relaxed_in_r2scan": {"lattice_angstrom": [[4.247, 4.248, 0.0], [-4.247, 4.248, 0.0], [-2.115, 2.094, 42.182]], "species": ["Cu", "Cu", "Au", "Au", "Au", "Au", "Au", "Au", "In", "In", "As", "As", "In", "In", "P", "P", "In", "In", "As", "As", "In", "In", "P", "P", "In", "In", "As", "As", "In", "In", "P", "P", "In", "In", "As", "As", "In", "In", "P", "P", "In", "In", "As", "As", "In", "In", "Au", "Au", "Au", "Au", "Au", "Au", "Cu", "Cu", "Au", "Au", "Au", "Au", "Cu", "Au", "Cu", "Au", "Au", "Au", "Au", "Au"], "cartesian_positions_angstrom": [[-2.131, 2.138, -15.91], [2.115, 2.137, -15.908], [4.236, 4.258, -15.901], [-0.012, 4.258, -15.901], [2.114, 4.261, -14.104], [-2.134, 4.26, -14.104], [-0.009, 6.382, -13.964], [-0.008, 2.134, -13.964], [-0.006, 0.009, -12.116], [-0.005, 4.258, -12.116], [-2.128, 4.252, -10.499], [2.119, 4.251, -10.499], [2.124, 2.127, -8.947], [2.124, 6.375, -8.948], [0.0, 6.372, -7.501], [0.0, 2.124, -7.501], [0.0, 0.0, -6.048], [0.0, 4.248, -6.048], [2.124, 4.248, -4.501], [-2.124, 4.248, -4.501], [2.124, 2.124, -2.952], [2.124, 6.372, -2.952], [0.0, 6.372, -1.5], [0.0, 2.124, -1.5], [0.0, 0.0, -0.047], [0.0, 4.248, -0.047], [2.124, 4.248, 1.5], [-2.124, 4.248, 1.5], [2.124, 2.124, 3.048], [2.124, 6.372, 3.048], [0.0, 6.372, 4.501], [0.0, 2.124, 4.501], [0.0, 0.0, 5.954], [0.0, 4.248, 5.954], [2.124, 4.248, 7.501], [-2.124, 4.248, 7.501], [2.12, 2.124, 9.043], [2.12, 6.372, 9.043], [-0.003, 6.368, 10.486], [-0.003, 2.12, 10.486], [-0.005, 4.244, 11.934], [-0.005, 8.492, 11.934], [2.118, 4.238, 13.485], [-2.129, 4.238, 13.485], [-2.13, 6.361, 15.1], [2.117, 6.36, 15.1], [-0.007, 6.357, 16.946], [-0.007, 2.11, 16.946], [-2.13, 4.232, 17.086], [2.118, 4.232, 17.086], [2.117, 6.355, 18.879], [-2.13, 6.354, 18.879], [-0.006, 4.234, 18.889], [-0.006, 8.481, 18.889], [-0.006, 6.356, 20.717], [2.119, 4.23, 20.719], [-0.006, 2.108, 20.717], [-2.128, 4.23, 20.72], [-0.003, 4.232, 22.577], [2.119, 6.353, 22.578], [-0.004, 8.479, 22.577], [-2.128, 6.354, 22.578], [-0.004, 6.355, 24.438], [2.122, 4.229, 24.44], [-0.004, 2.107, 24.437], [-2.125, 4.229, 24.439]]}}, {"contact_face": "(210)", "contact_strains_percent": [5.9, -5.2], "area_angstrom2": 72.2, "formula": "As16Au46Cu13In36P16", "electron_barrier_eV": 0.12, "hole_barrier_eV": 0.63, "interface_energy_J_per_m2": 0.46, "k_mesh": [4, 4, 1], "largest_force_eV_per_angstrom": 0.053, "relaxation_settled": true, "thickest_mixed_layer_angstrom": 0.0, "contact_atoms": 59, "contact_atoms_over_3.6_angstrom_from_the_semiconductors": 38, "structure_from_the_learned_potential": {"lattice_angstrom": [[8.495, 0.0, 0.0], [0.0, 8.496, 0.0], [-3.208, 3.277, 39.474]], "species": ["Cu", "Cu", "Au", "Au", "Au", "Au", "Au", "Cu", "Au", "Au", "Au", "Au", "Au", "Au", "Au", "In", "In", "In", "In", "As", "As", "As", "As", "In", "In", "In", "In", "P", "P", "P", "P", "In", "In", "In", "In", "As", "As", "As", "As", "In", "In", "In", "In", "P", "P", "P", "P", "In", "In", "In", "In", "As", "As", "As", "As", "In", "In", "In", "In", "P", "P", "P", "P", "In", "In", "In", "In", "As", "As", "As", "As", "In", "In", "In", "In", "P", "P", "P", "P", "In", "In", "In", "In", "Au", "Au", "Au", "Au", "Au", "Au", "Cu", "Cu", "Au", "Au", "Au", "Au", "Au", "Au", "Cu", "Cu", "Au", "Au", "Au", "Au", "Cu", "Cu", "Au", "Au", "Au", "Au", "Au", "Au", "Cu", "Cu", "Au", "Au", "Au", "Au", "Au", "Au", "Cu", "Cu", "Au", "Au", "Au", "Au", "Au", "Au"], "cartesian_positions_angstrom": [[3.173, 5.924, -16.253], [7.415, 5.965, -16.216], [5.307, 1.756, -16.019], [1.174, 1.573, -16.048], [3.263, 8.365, -15.213], [7.378, 0.042, -15.135], [1.417, 4.224, -15.015], [4.347, 4.144, -14.871], [6.896, 4.208, -14.358], [5.475, 6.608, -14.311], [0.14, 6.445, -13.82], [2.96, 2.192, -13.641], [0.085, 2.082, -13.544], [2.894, 6.098, -13.522], [5.75, 1.861, -13.298], [4.063, 8.356, -12.277], [4.427, 4.177, -12.129], [0.207, 4.35, -12.024], [8.361, 8.387, -11.999], [6.183, 8.485, -10.558], [2.06, 8.498, -10.529], [6.502, 4.281, -10.512], [2.307, 4.258, -10.477], [6.357, 6.391, -8.944], [6.365, 2.124, -8.972], [2.134, 6.396, -8.939], [2.13, 2.114, -8.944], [8.495, 6.372, -7.501], [8.495, 2.124, -7.501], [4.247, 6.372, -7.501], [4.247, 2.124, -7.501], [0.0, 0.0, -6.048], [8.495, 4.248, -6.048], [4.247, 0.0, -6.048], [4.247, 4.248, -6.048], [6.371, 8.496, -4.501], [6.371, 4.248, -4.501], [2.124, 8.496, -4.501], [2.124, 4.248, -4.501], [6.371, 6.372, -2.952], [6.371, 2.124, -2.952], [2.124, 6.372, -2.952], [2.124, 2.124, -2.952], [8.495, 6.372, -1.5], [8.495, 2.124, -1.5], [4.247, 6.372, -1.5], [4.247, 2.124, -1.5], [0.0, 0.0, -0.047], [8.495, 4.248, -0.047], [4.247, 0.0, -0.047], [4.247, 4.248, -0.047], [6.371, 8.496, 1.5], [6.371, 4.248, 1.5], [2.124, 8.496, 1.5], [2.124, 4.248, 1.5], [6.371, 6.372, 3.048], [6.371, 2.124, 3.048], [2.124, 6.372, 3.048], [2.124, 2.124, 3.048], [8.495, 6.372, 4.501], [8.495, 2.124, 4.501], [4.247, 6.372, 4.501], [4.247, 2.124, 4.501], [0.0, 0.0, 5.954], [8.495, 4.248, 5.954], [4.247, 0.0, 5.954], [4.247, 4.248, 5.954], [6.371, 8.496, 7.501], [6.371, 4.248, 7.501], [2.124, 8.496, 7.501], [2.124, 4.248, 7.501], [6.368, 6.374, 9.086], [6.365, 2.125, 9.003], [2.12, 6.373, 9.086], [2.119, 2.125, 9.003], [4.242, 2.029, 10.436], [-0.006, 2.032, 10.434], [4.244, 6.301, 10.577], [-0.003, 6.303, 10.577], [4.235, 4.021, 12.004], [8.482, 4.022, 12.003], [4.233, 8.469, 12.025], [8.485, 8.473, 12.021], [2.115, 1.158, 13.459], [6.358, 1.161, 13.451], [6.361, 4.087, 13.846], [2.111, 4.082, 13.844], [4.232, 6.05, 13.816], [8.492, 6.054, 13.813], [4.236, 0.072, 14.669], [8.486, 0.077, 14.658], [8.482, 2.727, 15.141], [4.236, 2.727, 15.137], [6.361, 6.947, 15.311], [2.115, 6.938, 15.338], [2.113, 1.12, 16.294], [6.357, 1.118, 16.278], [4.239, 5.331, 16.307], [-0.018, 5.328, 16.3], [2.111, 3.778, 16.868], [6.354, 3.767, 16.889], [8.491, 7.936, 17.209], [4.232, 7.932, 17.229], [8.477, 2.088, 17.912], [4.237, 2.091, 17.912], [2.112, 6.249, 18.061], [6.361, 6.263, 18.027], [2.123, 0.323, 19.012], [6.355, 0.353, 18.969], [8.476, 4.608, 18.897], [4.246, 4.607, 18.904], [8.488, 7.21, 19.822], [4.232, 7.213, 19.892], [2.107, 2.984, 19.669], [6.367, 2.978, 19.745], [2.134, 5.56, 20.743], [6.358, 5.572, 20.708], [8.494, 1.342, 20.646], [4.227, 1.372, 20.66], [8.463, 3.903, 21.6], [4.284, 3.932, 21.625], [2.138, 8.178, 21.846], [6.328, 8.199, 21.694], [2.133, 2.395, 22.444], [6.326, 2.276, 22.614], [8.479, 6.518, 22.413], [4.301, 6.486, 22.527]]}, "structure_relaxed_in_r2scan": {"lattice_angstrom": [[8.495, 0.0, 0.0], [0.0, 8.496, 0.0], [-3.193, 3.307, 39.516]], "species": ["Cu", "Cu", "Au", "Au", "Au", "Au", "Au", "Cu", "Au", "Au", "Au", "Au", "Au", "Au", "Au", "In", "In", "In", "In", "As", "As", "As", "As", "In", "In", "In", "In", "P", "P", "P", "P", "In", "In", "In", "In", "As", "As", "As", "As", "In", "In", "In", "In", "P", "P", "P", "P", "In", "In", "In", "In", "As", "As", "As", "As", "In", "In", "In", "In", "P", "P", "P", "P", "In", "In", "In", "In", "As", "As", "As", "As", "In", "In", "In", "In", "P", "P", "P", "P", "In", "In", "In", "In", "Au", "Au", "Au", "Au", "Au", "Au", "Cu", "Cu", "Au", "Au", "Au", "Au", "Au", "Au", "Cu", "Cu", "Au", "Au", "Au", "Au", "Cu", "Cu", "Au", "Au", "Au", "Au", "Au", "Au", "Cu", "Cu", "Au", "Au", "Au", "Au", "Au", "Au", "Cu", "Cu", "Au", "Au", "Au", "Au", "Au", "Au"], "cartesian_positions_angstrom": [[3.16, 5.899, -16.293], [7.392, 5.984, -16.244], [5.288, 1.773, -16.006], [1.162, 1.572, -16.064], [3.257, 8.354, -15.252], [7.365, 0.058, -15.126], [1.461, 4.198, -14.992], [4.33, 4.135, -14.886], [6.892, 4.208, -14.377], [5.487, 6.61, -14.336], [0.149, 6.438, -13.869], [2.967, 2.156, -13.648], [0.082, 2.093, -13.559], [2.905, 6.116, -13.552], [5.759, 1.886, -13.278], [4.079, 8.347, -12.308], [4.412, 4.192, -12.161], [0.182, 4.368, -12.045], [8.413, 8.382, -12.035], [6.21, 8.473, -10.582], [2.097, 8.496, -10.519], [6.476, 4.291, -10.509], [2.289, 4.247, -10.488], [6.356, 6.398, -8.944], [6.367, 2.111, -8.994], [2.133, 6.385, -8.95], [2.128, 2.112, -8.951], [8.495, 6.372, -7.501], [8.495, 2.124, -7.501], [4.247, 6.372, -7.501], [4.247, 2.124, -7.501], [0.0, 0.0, -6.048], [8.495, 4.248, -6.048], [4.247, 0.0, -6.048], [4.247, 4.248, -6.048], [6.371, 8.496, -4.501], [6.371, 4.248, -4.501], [2.124, 8.496, -4.501], [2.124, 4.248, -4.501], [6.371, 6.372, -2.952], [6.371, 2.124, -2.952], [2.124, 6.372, -2.952], [2.124, 2.124, -2.952], [8.495, 6.372, -1.5], [8.495, 2.124, -1.5], [4.247, 6.372, -1.5], [4.247, 2.124, -1.5], [0.0, 0.0, -0.047], [8.495, 4.248, -0.047], [4.247, 0.0, -0.047], [4.247, 4.248, -0.047], [6.371, 8.496, 1.5], [6.371, 4.248, 1.5], [2.124, 8.496, 1.5], [2.124, 4.248, 1.5], [6.371, 6.372, 3.048], [6.371, 2.124, 3.048], [2.124, 6.372, 3.048], [2.124, 2.124, 3.048], [8.495, 6.372, 4.501], [8.495, 2.124, 4.501], [4.247, 6.372, 4.501], [4.247, 2.124, 4.501], [0.0, 0.0, 5.954], [8.495, 4.248, 5.954], [4.247, 0.0, 5.954], [4.247, 4.248, 5.954], [6.371, 8.496, 7.501], [6.371, 4.248, 7.501], [2.124, 8.496, 7.501], [2.124, 4.248, 7.501], [6.365, 6.375, 9.079], [6.368, 2.125, 9.011], [2.117, 6.375, 9.08], [2.122, 2.125, 9.009], [4.244, 2.048, 10.431], [-0.0, 2.047, 10.43], [4.239, 6.331, 10.551], [-0.008, 6.324, 10.555], [4.245, 4.071, 11.951], [8.484, 4.062, 11.958], [4.246, 8.484, 12.023], [8.491, 8.483, 12.02], [2.126, 1.073, 13.49], [6.368, 1.08, 13.479], [6.36, 4.007, 13.765], [2.115, 4.0, 13.763], [4.229, 5.943, 13.934], [8.497, 5.956, 13.922], [4.242, 0.039, 14.683], [8.5, 0.045, 14.672], [8.482, 2.726, 15.166], [4.242, 2.726, 15.176], [6.363, 6.959, 15.322], [2.117, 6.947, 15.365], [2.115, 1.126, 16.347], [6.362, 1.125, 16.327], [4.234, 5.334, 16.421], [-0.025, 5.328, 16.403], [2.108, 3.793, 16.863], [6.355, 3.777, 16.893], [8.49, 7.945, 17.235], [4.23, 7.944, 17.251], [8.483, 2.096, 17.928], [4.246, 2.098, 17.936], [2.108, 6.245, 18.103], [6.353, 6.263, 18.056], [2.126, 0.316, 19.054], [6.362, 0.352, 19.011], [8.466, 4.604, 18.944], [4.247, 4.61, 18.966], [8.47, 7.206, 19.832], [4.226, 7.21, 19.912], [2.11, 2.982, 19.666], [6.369, 2.979, 19.767], [2.131, 5.555, 20.787], [6.359, 5.58, 20.749], [8.496, 1.356, 20.677], [4.222, 1.383, 20.685], [8.458, 3.934, 21.632], [4.301, 3.954, 21.678], [2.138, 8.208, 21.866], [6.307, 8.215, 21.744], [2.141, 2.449, 22.458], [6.335, 2.293, 22.644], [8.48, 6.558, 22.422], [4.287, 6.517, 22.55]]}}, {"contact_face": "(110)", "contact_strains_percent": [5.9, -0.1], "area_angstrom2": 72.2, "formula": "As20Au43Cu12In40P16", "electron_barrier_eV": 0.15, "hole_barrier_eV": 0.6, "interface_energy_J_per_m2": 0.62, "k_mesh": [4, 2, 1], "largest_force_eV_per_angstrom": 0.051, "relaxation_settled": true, "thickest_mixed_layer_angstrom": 0.0, "contact_atoms": 55, "contact_atoms_over_3.6_angstrom_from_the_semiconductors": 38, "structure_from_the_learned_potential": {"lattice_angstrom": [[4.247, 4.248, 0.0], [-8.495, 8.496, 0.0], [0.23, -0.27, 42.065]], "species": ["Au", "Au", "Au", "Au", "Au", "Au", "Cu", "Cu", "Cu", "Au", "Au", "Au", "Au", "Au", "Au", "Au", "Au", "Au", "Au", "In", "In", "In", "In", "As", "As", "As", "As", "In", "In", "In", "In", "P", "P", "P", "P", "In", "In", "In", "In", "As", "As", "As", "As", "In", "In", "In", "In", "P", "P", "P", "P", "In", "In", "In", "In", "As", "As", "As", "As", "In", "In", "In", "In", "P", "P", "P", "P", "In", "In", "In", "In", "As", "As", "As", "As", "In", "In", "In", "In", "P", "P", "P", "P", "In", "In", "In", "In", "As", "As", "As", "As", "In", "In", "In", "In", "Au", "Au", "Au", "Au", "Au", "Au", "Au", "Au", "Cu", "Au", "Cu", "Cu", "Au", "Au", "Au", "Au", "Au", "Au", "Cu", "Cu", "Cu", "Au", "Au", "Au", "Au", "Au", "Au", "Au", "Au", "Au", "Cu", "Cu", "Cu", "Au", "Au", "Au"], "cartesian_positions_angstrom": [[2.399, 3.928, -16.874], [-2.531, 4.684, -16.899], [-0.409, 6.72, -16.83], [0.297, 1.851, -16.849], [-5.359, 7.386, -16.632], [-3.272, 9.661, -16.675], [-2.172, 2.186, -15.613], [-7.828, 8.084, -15.534], [-0.801, 8.988, -15.54], [-0.068, 4.276, -15.439], [-2.822, 7.264, -15.349], [-5.793, 9.816, -15.374], [2.565, 3.841, -14.146], [-2.683, 4.709, -14.172], [0.38, 1.881, -13.919], [-0.498, 6.661, -13.911], [-5.049, 6.606, -13.788], [-3.522, 10.402, -13.845], [-2.182, 2.154, -13.006], [-0.012, 4.266, -12.314], [-4.24, 8.514, -12.086], [-4.369, 4.456, -12.041], [-4.132, 12.545, -12.08], [-2.114, 4.266, -10.578], [2.117, 4.23, -10.592], [-2.172, 8.484, -10.456], [-6.332, 8.523, -10.478], [-2.108, 6.335, -8.932], [-2.124, 10.635, -8.927], [2.106, 2.17, -8.94], [2.126, 6.366, -8.995], [0.0, 6.372, -7.501], [-4.247, 6.372, -7.501], [-4.247, 10.62, -7.501], [0.0, 2.124, -7.501], [0.0, 8.496, -6.048], [-4.247, 8.496, -6.048], [0.0, 0.0, -6.048], [0.0, 4.248, -6.048], [-2.124, 8.496, -4.501], [-6.371, 8.496, -4.501], [2.124, 4.248, -4.501], [-2.124, 4.248, -4.501], [-2.124, 6.372, -2.952], [-2.124, 10.62, -2.952], [2.124, 2.124, -2.952], [2.124, 6.372, -2.952], [0.0, 6.372, -1.5], [-4.247, 6.372, -1.5], [-4.247, 10.62, -1.5], [0.0, 2.124, -1.5], [0.0, 8.496, -0.047], [-4.247, 8.496, -0.047], [0.0, 0.0, -0.047], [0.0, 4.248, -0.047], [-2.124, 8.496, 1.5], [-6.371, 8.496, 1.5], [2.124, 4.248, 1.5], [-2.124, 4.248, 1.5], [-2.124, 6.372, 3.048], [-2.124, 10.62, 3.048], [2.124, 2.124, 3.048], [2.124, 6.372, 3.048], [0.0, 6.372, 4.501], [-4.247, 6.372, 4.501], [-4.247, 10.62, 4.501], [0.0, 2.124, 4.501], [0.0, 8.496, 5.954], [-4.247, 8.496, 5.954], [0.0, 0.0, 5.954], [0.0, 4.248, 5.954], [-2.124, 8.496, 7.501], [-6.371, 8.496, 7.501], [2.124, 4.248, 7.501], [-2.124, 4.248, 7.501], [-2.112, 6.368, 9.05], [-2.106, 10.619, 9.044], [2.092, 2.127, 9.043], [2.109, 6.375, 9.051], [-4.256, 10.629, 10.465], [-0.024, 2.188, 10.519], [0.0, 6.34, 10.526], [-4.228, 6.31, 10.51], [4.163, 4.278, 11.878], [-4.2, 8.485, 11.862], [-0.047, 4.273, 12.068], [0.062, 8.434, 11.998], [-6.385, 8.433, 13.328], [2.144, 4.247, 13.569], [-2.122, 8.474, 13.49], [-2.157, 4.248, 13.694], [-6.233, 10.452, 14.918], [-6.336, 6.406, 14.966], [-2.401, 6.513, 15.211], [-2.005, 2.044, 15.297], [-4.013, 9.755, 16.599], [0.358, 1.768, 16.848], [-0.156, 6.438, 16.841], [-4.598, 7.077, 16.882], [-2.164, 4.408, 17.007], [2.651, 3.598, 17.031], [-7.435, 7.682, 18.15], [2.225, 6.099, 18.319], [0.217, 4.062, 18.357], [-0.592, 8.907, 18.267], [-2.448, 6.83, 18.332], [-5.774, 9.719, 18.43], [-3.116, 9.308, 19.412], [0.458, 1.544, 19.708], [-5.141, 7.166, 19.653], [-0.181, 6.494, 19.725], [-2.331, 4.357, 19.732], [2.696, 3.673, 19.756], [2.277, 6.154, 21.086], [-0.6, 8.999, 21.048], [-3.333, 11.758, 21.015], [0.16, 4.011, 21.117], [-2.686, 6.904, 21.058], [-5.461, 9.66, 21.083], [2.667, 3.636, 22.47], [0.552, 1.507, 22.46], [-0.231, 6.509, 22.478], [-2.367, 4.414, 22.446], [-3.005, 9.352, 22.434], [-5.122, 7.223, 22.516], [0.165, 4.019, 23.846], [-2.706, 6.918, 23.894], [-5.454, 9.643, 23.891], [2.29, 6.154, 23.784], [-0.585, 8.984, 23.852], [-3.343, 11.786, 23.854]]}, "structure_relaxed_in_r2scan": {"lattice_angstrom": [[4.247, 4.248, 0.0], [-8.495, 8.496, 0.0], [0.227, -0.279, 42.072]], "species": ["Au", "Au", "Au", "Au", "Au", "Au", "Cu", "Cu", "Cu", "Au", "Au", "Au", "Au", "Au", "Au", "Au", "Au", "Au", "Au", "In", "In", "In", "In", "As", "As", "As", "As", "In", "In", "In", "In", "P", "P", "P", "P", "In", "In", "In", "In", "As", "As", "As", "As", "In", "In", "In", "In", "P", "P", "P", "P", "In", "In", "In", "In", "As", "As", "As", "As", "In", "In", "In", "In", "P", "P", "P", "P", "In", "In", "In", "In", "As", "As", "As", "As", "In", "In", "In", "In", "P", "P", "P", "P", "In", "In", "In", "In", "As", "As", "As", "As", "In", "In", "In", "In", "Au", "Au", "Au", "Au", "Au", "Au", "Au", "Au", "Cu", "Au", "Cu", "Cu", "Au", "Au", "Au", "Au", "Au", "Au", "Cu", "Cu", "Cu", "Au", "Au", "Au", "Au", "Au", "Au", "Au", "Au", "Au", "Cu", "Cu", "Cu", "Au", "Au", "Au"], "cartesian_positions_angstrom": [[2.398, 3.93, -16.876], [-2.531, 4.693, -16.904], [-0.397, 6.71, -16.853], [0.287, 1.87, -16.874], [-5.377, 7.379, -16.64], [-3.268, 9.676, -16.687], [-2.166, 2.197, -15.679], [-7.836, 8.095, -15.577], [-0.8, 8.978, -15.582], [-0.076, 4.27, -15.432], [-2.829, 7.252, -15.414], [-5.788, 9.83, -15.432], [2.53, 3.821, -14.132], [-2.649, 4.722, -14.156], [0.38, 1.843, -13.941], [-0.508, 6.698, -13.939], [-5.041, 6.567, -13.796], [-3.535, 10.444, -13.856], [-2.19, 2.147, -13.091], [-0.008, 4.265, -12.314], [-4.239, 8.519, -12.132], [-4.367, 4.489, -12.036], [-4.134, 12.518, -12.073], [-2.105, 4.271, -10.564], [2.108, 4.221, -10.569], [-2.177, 8.471, -10.456], [-6.324, 8.523, -10.475], [-2.108, 6.338, -8.932], [-2.124, 10.629, -8.947], [2.107, 2.157, -8.938], [2.126, 6.365, -8.992], [0.0, 6.372, -7.501], [-4.247, 6.372, -7.501], [-4.247, 10.62, -7.501], [0.0, 2.124, -7.501], [0.0, 8.496, -6.048], [-4.247, 8.496, -6.048], [0.0, 0.0, -6.048], [0.0, 4.248, -6.048], [-2.124, 8.496, -4.501], [-6.371, 8.496, -4.501], [2.124, 4.248, -4.501], [-2.124, 4.248, -4.501], [-2.124, 6.372, -2.952], [-2.124, 10.62, -2.952], [2.124, 2.124, -2.952], [2.124, 6.372, -2.952], [0.0, 6.372, -1.5], [-4.247, 6.372, -1.5], [-4.247, 10.62, -1.5], [0.0, 2.124, -1.5], [0.0, 8.496, -0.047], [-4.247, 8.496, -0.047], [0.0, 0.0, -0.047], [0.0, 4.248, -0.047], [-2.124, 8.496, 1.5], [-6.371, 8.496, 1.5], [2.124, 4.248, 1.5], [-2.124, 4.248, 1.5], [-2.124, 6.372, 3.048], [-2.124, 10.62, 3.048], [2.124, 2.124, 3.048], [2.124, 6.372, 3.048], [0.0, 6.372, 4.501], [-4.247, 6.372, 4.501], [-4.247, 10.62, 4.501], [0.0, 2.124, 4.501], [0.0, 8.496, 5.954], [-4.247, 8.496, 5.954], [0.0, 0.0, 5.954], [0.0, 4.248, 5.954], [-2.124, 8.496, 7.501], [-6.371, 8.496, 7.501], [2.124, 4.248, 7.501], [-2.124, 4.248, 7.501], [-2.116, 6.367, 9.051], [-2.106, 10.619, 9.05], [2.103, 2.126, 9.046], [2.114, 6.373, 9.05], [-4.253, 10.626, 10.465], [-0.019, 2.184, 10.503], [0.0, 6.343, 10.509], [-4.228, 6.321, 10.506], [4.173, 4.279, 11.878], [-4.197, 8.485, 11.885], [-0.049, 4.272, 12.048], [0.062, 8.435, 11.988], [-6.386, 8.438, 13.327], [2.136, 4.265, 13.536], [-2.106, 8.497, 13.482], [-2.15, 4.25, 13.661], [-6.244, 10.472, 14.913], [-6.333, 6.418, 15.008], [-2.386, 6.523, 15.202], [-1.983, 2.054, 15.293], [-4.061, 9.789, 16.6], [0.367, 1.744, 16.866], [-0.171, 6.447, 16.871], [-4.555, 7.082, 16.886], [-2.206, 4.414, 17.005], [2.62, 3.63, 17.032], [-7.462, 7.678, 18.205], [2.219, 6.108, 18.322], [0.216, 4.065, 18.368], [-0.583, 8.916, 18.32], [-2.448, 6.824, 18.384], [-5.778, 9.705, 18.473], [-3.13, 9.296, 19.426], [0.445, 1.553, 19.722], [-5.138, 7.163, 19.66], [-0.171, 6.479, 19.751], [-2.323, 4.358, 19.74], [2.699, 3.67, 19.765], [2.278, 6.161, 21.086], [-0.596, 8.993, 21.051], [-3.338, 11.74, 21.012], [0.158, 4.001, 21.118], [-2.687, 6.905, 21.081], [-5.458, 9.664, 21.106], [2.656, 3.639, 22.475], [0.564, 1.492, 22.461], [-0.243, 6.512, 22.481], [-2.358, 4.405, 22.449], [-3.004, 9.346, 22.446], [-5.126, 7.228, 22.52], [0.17, 4.019, 23.835], [-2.72, 6.914, 23.897], [-5.445, 9.651, 23.893], [2.288, 6.148, 23.769], [-0.577, 8.991, 23.834], [-3.352, 11.778, 23.831]]}}, {"contact_face": "(100)", "contact_strains_percent": [5.9, 5.9], "area_angstrom2": 90.2, "formula": "As25Au55Cu15In51P20", "electron_barrier_eV": 0.04, "hole_barrier_eV": 0.71, "interface_energy_J_per_m2": 0.53, "rough_electron_barriers_at_the_semiconductors_upper_and_lower_faces_from_the_field_in_its_middle_eV": [0.12, -0.03], "k_mesh": [4, 4, 1], "largest_force_eV_per_angstrom": 0.052, "relaxation_settled": true, "thickest_mixed_layer_angstrom": 2.1, "contact_atoms": 70, "contact_atoms_over_3.6_angstrom_from_the_semiconductors": 45, "structure_from_the_learned_potential": {"lattice_angstrom": [[-8.495, 4.248, 0.0], [-4.247, -8.496, 0.0], [0.472, -0.709, 42.451]], "species": ["Cu", "Cu", "Cu", "Au", "Au", "Cu", "Au", "Au", "Au", "Cu", "Au", "Au", "Au", "Au", "Au", "Au", "Au", "Au", "Au", "Au", "In", "In", "In", "In", "In", "In", "As", "As", "As", "As", "As", "In", "In", "In", "In", "In", "P", "P", "P", "P", "P", "In", "In", "In", "In", "In", "As", "As", "As", "As", "As", "In", "In", "In", "In", "In", "P", "P", "P", "P", "P", "In", "In", "In", "In", "In", "As", "As", "As", "As", "As", "In", "In", "In", "In", "In", "P", "P", "P", "P", "P", "In", "In", "In", "In", "In", "As", "As", "As", "As", "As", "In", "In", "In", "In", "In", "P", "P", "P", "P", "P", "In", "In", "In", "In", "In", "As", "As", "As", "As", "As", "In", "Au", "In", "In", "In", "Au", "Au", "In", "Au", "Au", "Au", "Au", "Au", "Au", "Au", "Au", "Au", "Au", "Cu", "Au", "Cu", "Cu", "Au", "Cu", "Cu", "Au", "Au", "Au", "Au", "Au", "Au", "Au", "Au", "Au", "Au", "Cu", "Au", "Cu", "Au", "Cu", "Au", "Cu", "Au", "Cu", "Au", "Au", "Au", "Au", "Au", "Au", "Au", "Au", "Au", "Au", "Au"], "cartesian_positions_angstrom": [[-4.052, -1.236, -16.264], [-6.577, 2.148, -16.191], [-4.946, -6.922, -16.17], [-7.766, -6.635, -16.205], [-1.371, -1.662, -16.138], [-7.475, -3.535, -16.071], [-10.386, -3.046, -16.042], [-7.2, -0.696, -16.028], [-4.35, -4.054, -16.06], [-10.147, -0.324, -16.035], [-7.916, 3.852, -14.629], [-5.169, 0.446, -14.516], [-9.11, -4.994, -14.424], [-6.243, -5.236, -14.259], [-2.194, 0.347, -14.248], [-5.826, -2.379, -14.2], [-8.736, 0.986, -14.205], [-8.78, -1.97, -14.028], [-3.397, -5.937, -14.08], [-2.994, -2.478, -13.992], [-6.626, 2.112, -12.793], [-4.299, -4.148, -12.212], [-4.134, -0.57, -12.216], [-4.307, -7.779, -12.193], [-8.467, -3.802, -12.056], [-8.566, -0.386, -11.868], [-6.272, -0.042, -10.564], [-10.676, -4.252, -10.594], [-2.1, 0.041, -10.584], [-6.361, -4.222, -10.542], [-2.23, -4.252, -10.467], [-6.368, 2.119, -8.96], [-10.637, -2.139, -8.925], [-6.391, -6.362, -8.966], [-6.36, -2.134, -8.918], [-2.1, -2.089, -8.963], [-8.495, -6.372, -7.501], [-8.495, -2.124, -7.501], [-4.247, -6.372, -7.501], [-4.247, -2.124, -7.501], [-8.495, 2.124, -7.501], [-8.495, -4.248, -6.048], [-8.495, 0.0, -6.048], [-4.247, -4.248, -6.048], [-4.247, 0.0, -6.048], [0.0, 0.0, -6.048], [-10.618, -4.248, -4.501], [-10.618, 0.0, -4.501], [-6.371, -4.248, -4.501], [-6.371, 0.0, -4.501], [-2.124, 0.0, -4.501], [-6.371, 2.124, -2.952], [-10.618, -2.124, -2.952], [-6.371, -6.372, -2.952], [-6.371, -2.124, -2.952], [-2.124, -2.124, -2.952], [-8.495, -6.372, -1.5], [-8.495, -2.124, -1.5], [-4.247, -6.372, -1.5], [-4.247, -2.124, -1.5], [-8.495, 2.124, -1.5], [-8.495, -4.248, -0.047], [-8.495, 0.0, -0.047], [-4.247, -4.248, -0.047], [-4.247, 0.0, -0.047], [0.0, 0.0, -0.047], [-10.618, -4.248, 1.5], [-10.618, 0.0, 1.5], [-6.371, -4.248, 1.5], [-6.371, 0.0, 1.5], [-2.124, 0.0, 1.5], [-6.371, 2.124, 3.048], [-10.618, -2.124, 3.048], [-6.371, -6.372, 3.048], [-6.371, -2.124, 3.048], [-2.124, -2.124, 3.048], [-8.495, -6.372, 4.501], [-8.495, -2.124, 4.501], [-4.247, -6.372, 4.501], [-4.247, -2.124, 4.501], [-8.495, 2.124, 4.501], [-8.495, -4.248, 5.954], [-8.495, 0.0, 5.954], [-4.247, -4.248, 5.954], [-4.247, 0.0, 5.954], [0.0, 0.0, 5.954], [-10.618, -4.248, 7.501], [-10.618, 0.0, 7.501], [-6.371, -4.248, 7.501], [-6.371, 0.0, 7.501], [-2.124, 0.0, 7.501], [-6.383, 2.125, 9.051], [-10.622, -2.122, 9.048], [-6.366, -6.373, 9.041], [-6.373, -2.123, 9.054], [-2.136, -2.124, 9.046], [-4.242, 2.087, 10.481], [-8.502, -2.105, 10.503], [-8.513, 2.147, 10.505], [-4.248, -2.153, 10.513], [-4.247, -6.372, 10.508], [-8.478, -4.266, 11.89], [-4.232, -0.033, 11.952], [-8.512, 0.033, 11.953], [-0.04, 0.019, 11.973], [-4.241, -4.269, 11.984], [-10.609, -4.416, 13.455], [-6.368, 0.01, 13.511], [-6.391, -4.196, 13.509], [-10.607, -0.019, 13.569], [-2.147, -0.036, 13.581], [-10.249, -2.293, 14.88], [-2.128, -2.153, 14.892], [-6.793, -6.347, 14.971], [-6.509, -2.06, 15.103], [-6.27, 2.044, 15.192], [-8.494, -2.306, 16.942], [-8.555, -5.744, 16.954], [-2.286, -3.794, 16.959], [-1.948, -0.421, 16.996], [-4.828, -0.261, 17.088], [-7.677, 0.512, 17.168], [-5.141, -3.074, 17.213], [-7.597, 3.369, 17.249], [-11.413, -2.321, 17.344], [-5.652, -5.899, 17.382], [-9.756, -4.028, 18.82], [-9.386, 1.942, 18.906], [-6.689, -1.444, 18.934], [-7.067, -4.249, 18.936], [-3.212, 1.08, 18.978], [-5.998, 1.641, 18.899], [-3.584, -1.744, 19.05], [-3.891, -4.62, 19.126], [-4.631, -7.837, 19.016], [-9.513, -0.931, 19.114], [-1.91, -0.544, 20.908], [-2.264, -3.472, 21.011], [-5.365, -3.047, 20.852], [-5.778, -6.046, 20.753], [-8.704, -5.67, 20.814], [-4.933, -0.12, 20.824], [-7.791, 0.399, 20.751], [-8.316, -2.683, 20.843], [-11.262, -2.363, 20.715], [-7.409, 3.268, 20.635], [-3.675, -1.777, 22.671], [-8.94, 2.069, 22.675], [-7.045, -4.372, 22.65], [-4.072, -4.857, 22.573], [-6.137, 1.6, 22.733], [-3.226, 1.19, 22.691], [-9.531, -1.022, 22.602], [-6.628, -1.343, 22.673], [-4.417, -7.763, 22.62], [-10.039, -4.011, 22.659], [-1.849, -0.533, 24.408], [-2.355, -3.555, 24.305], [-5.334, -3.109, 24.505], [-5.721, -5.969, 24.478], [-8.712, -5.6, 24.573], [-4.873, -0.184, 24.55], [-7.897, 0.292, 24.548], [-8.293, -2.663, 24.46], [-11.274, -2.25, 24.461], [-7.412, 3.274, 24.69]]}, "structure_relaxed_in_r2scan": {"lattice_angstrom": [[-8.495, 4.248, 0.0], [-4.247, -8.496, 0.0], [0.475, -0.741, 42.351]], "species": ["Cu", "Cu", "Cu", "Au", "Au", "Cu", "Au", "Au", "Au", "Cu", "Au", "Au", "Au", "Au", "Au", "Au", "Au", "Au", "Au", "Au", "In", "In", "In", "In", "In", "In", "As", "As", "As", "As", "As", "In", "In", "In", "In", "In", "P", "P", "P", "P", "P", "In", "In", "In", "In", "In", "As", "As", "As", "As", "As", "In", "In", "In", "In", "In", "P", "P", "P", "P", "P", "In", "In", "In", "In", "In", "As", "As", "As", "As", "As", "In", "In", "In", "In", "In", "P", "P", "P", "P", "P", "In", "In", "In", "In", "In", "As", "As", "As", "As", "As", "In", "In", "In", "In", "In", "P", "P", "P", "P", "P", "In", "In", "In", "In", "In", "As", "As", "As", "As", "As", "In", "Au", "In", "In", "In", "Au", "Au", "In", "Au", "Au", "Au", "Au", "Au", "Au", "Au", "Au", "Au", "Au", "Cu", "Au", "Cu", "Cu", "Au", "Cu", "Cu", "Au", "Au", "Au", "Au", "Au", "Au", "Au", "Au", "Au", "Au", "Cu", "Au", "Cu", "Au", "Cu", "Au", "Cu", "Au", "Cu", "Au", "Au", "Au", "Au", "Au", "Au", "Au", "Au", "Au", "Au", "Au"], "cartesian_positions_angstrom": [[-4.044, -1.231, -16.313], [-6.544, 2.146, -16.179], [-4.956, -6.926, -16.207], [-7.727, -6.639, -16.225], [-1.42, -1.643, -16.13], [-7.475, -3.498, -16.078], [-10.406, -3.02, -16.015], [-7.17, -0.667, -16.009], [-4.341, -4.027, -16.046], [-10.179, -0.325, -16.041], [-7.926, 3.842, -14.642], [-5.098, 0.433, -14.535], [-9.108, -5.007, -14.457], [-6.272, -5.199, -14.284], [-2.173, 0.37, -14.27], [-5.827, -2.364, -14.185], [-8.819, 0.987, -14.223], [-8.723, -1.983, -14.052], [-3.475, -5.975, -14.091], [-3.031, -2.438, -13.974], [-6.648, 2.057, -12.874], [-4.286, -4.173, -12.221], [-4.153, -0.577, -12.188], [-4.302, -7.824, -12.18], [-8.461, -3.815, -12.082], [-8.553, -0.387, -11.902], [-6.273, -0.053, -10.538], [-10.666, -4.249, -10.587], [-2.102, 0.028, -10.575], [-6.359, -4.235, -10.544], [-2.221, -4.257, -10.471], [-6.367, 2.118, -8.972], [-10.633, -2.146, -8.939], [-6.392, -6.369, -8.97], [-6.36, -2.151, -8.928], [-2.099, -2.1, -8.97], [-8.495, -6.372, -7.501], [-8.495, -2.124, -7.501], [-4.247, -6.372, -7.501], [-4.247, -2.124, -7.501], [-8.495, 2.124, -7.501], [-8.495, -4.248, -6.048], [-8.495, 0.0, -6.048], [-4.247, -4.248, -6.048], [-4.247, 0.0, -6.048], [0.0, 0.0, -6.048], [-10.618, -4.248, -4.501], [-10.618, 0.0, -4.501], [-6.371, -4.248, -4.501], [-6.371, 0.0, -4.501], [-2.124, 0.0, -4.501], [-6.371, 2.124, -2.952], [-10.618, -2.124, -2.952], [-6.371, -6.372, -2.952], [-6.371, -2.124, -2.952], [-2.124, -2.124, -2.952], [-8.495, -6.372, -1.5], [-8.495, -2.124, -1.5], [-4.247, -6.372, -1.5], [-4.247, -2.124, -1.5], [-8.495, 2.124, -1.5], [-8.495, -4.248, -0.047], [-8.495, 0.0, -0.047], [-4.247, -4.248, -0.047], [-4.247, 0.0, -0.047], [0.0, 0.0, -0.047], [-10.618, -4.248, 1.5], [-10.618, 0.0, 1.5], [-6.371, -4.248, 1.5], [-6.371, 0.0, 1.5], [-2.124, 0.0, 1.5], [-6.371, 2.124, 3.048], [-10.618, -2.124, 3.048], [-6.371, -6.372, 3.048], [-6.371, -2.124, 3.048], [-2.124, -2.124, 3.048], [-8.495, -6.372, 4.501], [-8.495, -2.124, 4.501], [-4.247, -6.372, 4.501], [-4.247, -2.124, 4.501], [-8.495, 2.124, 4.501], [-8.495, -4.248, 5.954], [-8.495, 0.0, 5.954], [-4.247, -4.248, 5.954], [-4.247, 0.0, 5.954], [0.0, 0.0, 5.954], [-10.618, -4.248, 7.501], [-10.618, 0.0, 7.501], [-6.371, -4.248, 7.501], [-6.371, 0.0, 7.501], [-2.124, 0.0, 7.501], [-6.377, 2.125, 9.062], [-10.62, -2.123, 9.056], [-6.369, -6.374, 9.05], [-6.378, -2.122, 9.06], [-2.13, -2.124, 9.052], [-4.239, 2.099, 10.499], [-8.504, -2.097, 10.516], [-8.511, 2.151, 10.512], [-4.248, -2.134, 10.508], [-4.251, -6.362, 10.512], [-8.47, -4.255, 11.919], [-4.232, -0.027, 11.977], [-8.512, 0.044, 11.982], [-0.041, 0.028, 11.984], [-4.249, -4.247, 11.983], [-10.616, -4.392, 13.458], [-6.367, 0.026, 13.526], [-6.379, -4.165, 13.52], [-10.627, 0.002, 13.566], [-2.141, -0.019, 13.589], [-10.294, -2.262, 14.906], [-2.156, -2.139, 14.898], [-6.754, -6.324, 14.995], [-6.535, -2.031, 15.162], [-6.248, 2.074, 15.207], [-8.546, -2.22, 16.967], [-8.534, -5.794, 16.968], [-2.332, -3.775, 16.998], [-1.933, -0.415, 17.009], [-4.813, -0.306, 17.123], [-7.663, 0.544, 17.18], [-5.136, -3.094, 17.243], [-7.586, 3.374, 17.286], [-11.418, -2.323, 17.383], [-5.65, -5.915, 17.424], [-9.714, -4.039, 18.815], [-9.402, 1.942, 18.899], [-6.709, -1.451, 18.94], [-7.037, -4.246, 18.986], [-3.213, 1.05, 19.007], [-5.956, 1.632, 18.9], [-3.573, -1.76, 19.094], [-3.897, -4.62, 19.174], [-4.649, -7.844, 19.043], [-9.542, -0.897, 19.179], [-1.898, -0.556, 20.927], [-2.238, -3.456, 21.03], [-5.382, -3.034, 20.86], [-5.794, -6.059, 20.752], [-8.698, -5.672, 20.81], [-4.938, -0.127, 20.81], [-7.764, 0.412, 20.712], [-8.332, -2.688, 20.847], [-11.249, -2.396, 20.696], [-7.403, 3.266, 20.579], [-3.681, -1.775, 22.627], [-8.868, 2.066, 22.636], [-7.054, -4.374, 22.611], [-4.062, -4.877, 22.514], [-6.122, 1.597, 22.704], [-3.241, 1.18, 22.663], [-9.544, -1.05, 22.569], [-6.644, -1.329, 22.638], [-4.414, -7.756, 22.571], [-10.056, -4.052, 22.635], [-1.825, -0.555, 24.302], [-2.352, -3.563, 24.198], [-5.343, -3.125, 24.414], [-5.715, -5.963, 24.399], [-8.696, -5.598, 24.534], [-4.87, -0.203, 24.488], [-7.904, 0.278, 24.517], [-8.302, -2.663, 24.409], [-11.28, -2.261, 24.394], [-7.385, 3.236, 24.663]]}}], "notes_on_the_results": {"notes": ["at electron barriers under 0.10 eV the Fermi level is inside r²SCAN's own conduction band, whose electrons may hold the barrier up", "in 1 of its 4 cells the two crystals have mixed, so the interface isn't abrupt: the barrier there is that of the mixed layer found, and not of the contact's own crystal and face, and the interface energy includes the heat of that reaction, as far as this thin cell and short search let it go", "the search could add or remove atoms at the chemical potentials given, as if from a reservoir, and the interface energy includes what that gained; had the two crystals been their only source, with pure elements left over or the alloy's proportions shifted, the same cells would give 0.69 J/m², or less if those elements reacted in turn", "along (001) this ordered alloy is a stack of pure planes, and the search tried only three of each face's four endings, so which parent compound's layer meets the contact, and a surplus of up to a plane, may come from that limit or from only a slight preference"]}, "run_times": ["structure search with the learned potential PET-MAD, 5 runs (66 to 166 atoms): 353 to 830 s each on 16 vCPUs (AMD EPYC, Intel Xeon).", "r²SCAN relaxation in our DFT code, 4 runs (66 to 166 atoms): 39 to 420 s each on 16 vCPUs (AMD EPYC, Intel Xeon).", "r²SCAN single point in our DFT code (66 atoms): 241 s on 16 vCPUs (AMD EPYC).", "r²SCAN single point in our DFT code, 2 runs (127 to 131 atoms): 199 to 371 s each on 16 vCPUs (AMD EPYC).", "r²SCAN single point in our DFT code (166 atoms): 516 s on 60 vCPUs (Intel Xeon)."]}